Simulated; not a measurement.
{"formula": "La3Ir2Cu3", "space_group": "Cmcm", "property": "Bader charges", "method": {"name": "r²SCAN, with Bader's analysis of the density", "program": "our DFT code", "known_error": "In our tests on over 100 crystals, our DFT code's and VASP's mean charges of an element differed by 0.01 e in the median, and by about 0.3 e at most, in perchlorates, where our DFT code's match a calculation with all the electrons."}, "notes": ["Sites are numbered by element in the order of the structure's list, and are given only where an element's atoms differ by 0.05 e or more.", "A Bader charge is not an oxidation state: in a salt it's usually smaller, and in an alloy it also counts how the atoms share the space.", "Our own script averages the atoms' charges, and gives any maximum of the density on a bond between two like atoms of a non-metal or metalloid to those atoms.", "Electrons between the atoms, as in an electride, count as an atom's unless the density has a maximum there.", "The values leave out spin–orbit coupling."], "values": {"mean_charges_e": {"La": 1.49, "Ir": -1.51, "Cu": -0.48}, "charges_of_unlike_sites_e": {"La1": 1.43, "La2": 1.51, "Cu1": -0.64, "Cu2": -0.4}, "mean_basin_volumes_Å3": {"La": 22.6, "Ir": 27.1, "Cu": 19.0}}, "structure": {"cell": {"a": 4.202, "b": 10.749, "c": 15.848}, "sites": [["La", "4c", 0, 0.0932, 0.25], ["La", "8f", 0, 0.3618, 0.0842], ["Ir", "8f", 0, 0.3331, 0.6187], ["Cu", "4c", 0, 0.8009, 0.25], ["Cu", "8f", 0, 0.0754, 0.0558]], "relaxed_in": "r²SCAN", "starting_structure": "a calculated one from the Alexandria database"}, "ground_state": {"method": "r²SCAN", "program": "our DFT code", "energy_above_hull_meV_per_atom": 49, "magnetic_order": "none"}, "run_times": {"this_property": ["Our DFT code, r²SCAN single point with Bader charges (16 atoms, 288 k-points): 48 s on 16 vCPUs (Intel Xeon)."]}}